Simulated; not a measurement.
{"formula": "ThS2Br2", "space_group": "P-1", "property": "effective masses", "method": {"name": "r²SCAN+rVV10 without spin–orbit coupling or phonons, as the bare bands' conductivity masses, averaged over each edge's carriers at 300 K", "program": "The DFT code and BoltzTraP2 26.3.1"}, "notes": ["A carrier's mass is the harmonic mean over directions.", "The distance to the next band is the least at one k-point, among the states within 0.1 eV of the edge.", "A density-of-states mass gives the effective density of states at 300 K, and can lie under the conductivity mass where a band isn't parabolic.", "In reality an actinide's 5f bands are much changed by spin–orbit coupling and by correlation, which are left out, so the figures for any edge that is made of them are only a rough guide.", "Coordinates of k are in the reciprocal axes of the conventional cell.", "The remaining notes are on the crystal's structure and ground state.", "The gap in r²SCAN+rVV10 is typically 20 to 30% too narrow, by our tests."], "caution": "Some of these results are doubtful; see the notes after them.", "values": {"electron_mass_mₑ": 17, "electron_masses_by_direction_mₑ": {"at 23° from [01−1]": 11, "at 22° from a": 19, "at 17° from [011]": 28}, "electron_mass_within_layers_mₑ": 18, "electron_density_of_states_mass_mₑ": 13, "effective_density_of_conduction_states_at_300_K_per_cm3": 1.2e+21, "conduction_bottom_at": "near k = (0.33, 0.6, 0.18)", "distance_to_the_next_conduction_band_eV": 0.25, "hole_mass_mₑ": 4.6, "hole_masses_by_direction_mₑ": {"at 13° from [1−11]": 2.3, "at 19° from [11−1]": 6.8, "at 10° from [1−1−1]": 14}, "hole_mass_within_layers_mₑ": 5.8, "hole_density_of_states_mass_mₑ": 5.0, "effective_density_of_valence_states_at_300_K_per_cm3": 2.8e+20, "valence_top_at": "zone-boundary point k = (0.5, 0.5, 0)", "distance_to_the_next_valence_band_eV": 0.43}, "structure": {"cell": {"a": 7.202, "b": 7.501, "c": 7.415, "alpha": 65.1, "beta": 66.9, "gamma": 61.48}, "sites": [["Th", "2i", 0.1431, 0.2097, 0.0035], ["S", "2i", 0.057, 0.5902, 0.6812], ["S", "2i", 0.2285, 0.4611, 0.1342], ["Br", "2i", 0.1944, 0.9779, 0.7414], ["Br", "2i", 0.4107, 0.8196, 0.2579]], "relaxed_in": "r²SCAN+rVV10", "starting_structure": "a calculated one from the Alexandria database"}, "ground_state": {"method": "r²SCAN+rVV10", "program": "dft", "energy_above_hull_meV_per_atom": 37, "magnetic_order": "none"}, "notes_on_the_results": {"on_the_method": {"known_error": "We have no test on bands as narrow as its electrons' and holes', whose masses depend strongly on the functional, and whose real carriers often hop as small polarons."}}, "run_times": {"this_property": ["r²SCAN+rVV10 single point with band energies, 4 runs (10 atoms, 36 k-points): from 14 s (bands at 92 k-points) to 19 s (bands at 320 k-points) on 16 vCPUs (Intel Xeon), summing to 65 s.", "r²SCAN+rVV10 single point with band energies (10 atoms, 36 k-points, bands at 1 k-point): 13 s on 4 vCPUs (Intel Xeon).", "BoltzTraP2, band interpolation and Boltzmann transport (10 atoms, 4 bands, 350 irreducible k-points): 3 s on 4 vCPUs (AMD EPYC).", "Together these used 18 vCPU-minutes."]}}